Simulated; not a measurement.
{"formula": "Rb3Sc2UTe6", "space_group": "C2/m", "property": "relaxed structure and formation energy", "method": {"name": "r²SCAN+rVV10", "program": "dft", "known_error": "On compounds of Pa to Cm in our tests, with or without rVV10, it missed over 50 measured formation enthalpies by 0.07 to 0.08 eV per atom and 147 volumes by 2.2% on average. Its competing phases and elements may have used any of our builds. Put on one zero, their energies agreed within 0.13 meV per atom in nine of ten, but about one magnetic run in fifty ended in another state."}, "notes": ["A learned potential took the relaxation's first steps, and DFT finished it. No distortion of lower symmetry was looked for, except any that an order of spins or orbitals brings, so the crystal may be unstable against one.", "The values with spin–orbit coupling rest on a further run, with no atom moved and the spins started along c. All the others leave it out. With Pa to Cm we haven't tested the coupling's effect on the formation energy against measurement, and it can differ much between functionals and between programs.", "The hull is built from a list of measured and predicted phases of these elements, in the same method. Most of those were relaxed by a learned potential and then loosely by DFT, which in a few left the potential's cell as it was.", "In our tests the cohesive energies of 22 transition metals missed by 0.4 eV per atom on average, and a compound carries its elements' errors in proportion.", "In our tests the cohesive energies of Th to Cm missed by up to 1 eV per atom.", "A label such as Rb1 counts that element's sites, in the structure's order.", "The formation energy is relative to bcc Rb, hcp Sc (ferromagnetic in r²SCAN+rVV10, unlike the real metal; the moments lower that metal by about 40 meV per Sc atom), α-U and trigonal Te.", "Our list of phases has no other structure of this formula, so none was compared.", "A partly filled 5f shell has several states in r²SCAN, and a calculation can end in one that is up to 0.1 eV per atom above the lowest, with another gap and another ranking of the magnetic orders.", "The moments on uranium are the spins alone, without the orbital moment, which opposes the spin and is usually as large or larger. The real moments on uranium, and their order, may be quite different, or they may vanish.", "Uranium has no stable isotope, so this crystal is radioactive.", "Its two gaps alone don't show whether spin–orbit coupling has inverted the bands.", "With spin–orbit coupling a gap in r²SCAN+rVV10 is usually too narrow, unless the bands are inverted, so it needn't be nearer the real one than the gap without.", "r²SCAN+rVV10 can choose the wrong magnetic order, or give one to a crystal that really has none."], "caution": "Some of these results are doubtful; see the notes after them.", "values": {"formation_energy_eV_per_atom": -1.388, "energy_above_hull_meV_per_atom": 10, "cohesive_energy_eV_per_atom": 4.05, "band_gap_eV": 0.24, "gap_is_direct": false, "least_direct_gap_eV": 0.31, "density_g_per_cm3": 5.27, "volume_Å3_per_atom": 35.45, "magnetic_order": "ferromagnetic", "kind_of_order_is_decided_in_this_method": false, "net_moment_μB_per_formula_unit": 3.0, "formation_energy_with_spin_orbit_eV_per_atom": -1.371, "band_gap_with_spin_orbit_eV": 0.1, "dimensions_of_bonding": 3, "is_polar": false, "nearest_neighbours_Å": {"Sc–Te": 2.98, "U–Te": 3.15, "Rb–Te": 3.52}, "neighbours": {"Rb1": "6 Te (2 at 3.52 and 4 at 3.65 Å)", "Rb2": "6 Te (2 at 3.55, 2 at 3.62 and 2 at 3.66 Å)", "Sc": "6 Te (4 at 2.98 and 2 at 2.99 Å) [ScTe₆ octahedron, angles 84 to 92°]", "U": "6 Te (2 at 3.15 and 4 at 3.16 Å) [UTe₆ octahedron, angles 85 to 95°]", "Te1": "2 Sc at 2.98 Å, 1 U at 3.15 Å and 3 Rb (1 at 3.52 and 2 at 3.62 Å)", "Te2": "2 Sc at 2.98 and 2.99 Å, 1 U at 3.16 Å and 3 Rb (1 at 3.55, 1 at 3.65 and 1 at 3.66 Å)"}, "lowest_mixture_of_other_formulas": [{"formula": "RbScTe2", "space_group": "R-3m", "share_of_atoms": 0.667, "formation_energy_eV_per_atom": -1.474, "structure_is_by_analogy": true}, {"formula": "RbUTe2", "space_group": "R-3m", "share_of_atoms": 0.333, "formation_energy_eV_per_atom": -1.246, "structure_is_from": "Alexandria"}], "energy_above_that_mixture_meV_per_atom": 10}, "structure": {"cell": {"a": 7.642, "b": 13.233, "c": 8.793, "beta": 106.9}, "sites": [["Rb", "2a", 0, 0, 0], ["Rb", "4g", 0, 0.3392, 0], ["Sc", "4h", 0, 0.1674, 0.5], ["U", "2d", 0, 0.5, 0.5], ["Te", "4i", 0.2135, 0, 0.6948], ["Te", "8j", 0.2416, 0.3243, 0.6973]], "relaxed_in": "r²SCAN+rVV10", "before_relaxation": {"source": "a calculated one from the Alexandria database", "space_group": "C2/m", "cell": {"a": 7.659, "b": 13.268, "c": 8.914, "beta": 106.67}, "sites": [["Rb", "2a", 0, 0, 0], ["Rb", "4g", 0, 0.3369, 0], ["Sc", "4h", 0, 0.1671, 0.5], ["U", "2d", 0, 0.5, 0.5], ["Te", "4i", 0.2171, 0, 0.6932], ["Te", "8j", 0.2385, 0.3264, 0.6943]]}}, "notes_on_the_results": {"notes": ["Through its 6 Te, Sc shares edges with 3 Sc and 3 U. Through its 6 Te, U shares edges with 6 Sc. That count leaves out Rb.", "The magnetic order is undecided, since the lowest states are too close to rank with confidence. The spins lie 7.6 Å or more apart and hardly couple, so they would be paramagnetic at all but the lowest temperatures.", "The gap depends on the order: in r²SCAN+rVV10 and on the same k-points, another state, with opposed spins and no net moment, has a gap that is 0.09 eV wider.", "The band gap is indirect, from a point near k = (0.66, 0, −0.51) to the zone-boundary point k = (0, 1, 0). Both edges of the gap belong to the majority spin. The least direct gap within one spin lies at the zone-boundary point k = (0, 1, 0). Here k is in the reciprocal axes of the conventional cell.", "In r²SCAN+rVV10, a gap as narrow as this crystal's is often half the real one, or less."]}, "run_times": {"relaxation_and_ground_state": ["The learned potential PET-OMat, first guess at the structure, which DFT may not use (12 atoms): 9 s on 4 vCPUs (AMD EPYC).", "r²SCAN+rVV10 single point (12 atoms, 3×3×3 k-mesh, spin-polarised): 88 s on 4 vCPUs (Intel Xeon).", "r²SCAN+rVV10 single point, 7 runs (spin-polarised): from 10 s (12 atoms, 48 k-points, light settings) to 84 s (24 atoms, 32 k-points, light settings) on 16 vCPUs, summing to 6.0 min.", "r²SCAN+rVV10 relaxation, 5 runs (spin-polarised): from 2.4 min (12 atoms, 100 k-points, 2 steps) to 13 min (24 atoms, 64 k-points, 2 steps) on 16 vCPUs, summing to 36 min.", "r²SCAN+rVV10 single point (12 atoms, 48 k-points, light settings): 41 s on 4 vCPUs (Intel Xeon).", "r²SCAN+rVV10 single point, 2 runs (24 atoms, spin-polarised, light settings): 1.8 min (24 k-points) and 2.3 min (32 k-points) on 16 vCPUs (Intel Xeon).", "r²SCAN+rVV10 single point with band energies, 4 runs (12 atoms, spin-polarised): from 32 s (128 k-points, bands at 34 k-points) to 1.9 min (128 k-points, bands at 119 k-points) on 16 vCPUs, summing to 5.0 min.", "r²SCAN+rVV10+SOC single point with band energies, 2 runs (12 atoms, 30 k-points): 10 min (with a search for the band edges over many further k-points) and 14 min (bands at 15 k-points) on 16 vCPUs.", "Together these used 20 vCPU-hours."]}}